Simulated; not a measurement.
{"formula": "MnCrO3", "space_group": "P-1", "property": "magnetic ground state among collinear orders", "method": {"name": "r²SCAN+U (U = 1.7 eV on Mn and 1 eV on Cr)", "program": "dft", "known_error": "On oxides and halides with a U in our tests, it told rightly whether a magnet has a net moment or is an antiferromagnet in 158 of 184, missed measured ordered moments by 0.3 μB on average, and gave an order to 10 of 11 that really have none. Its competing phases and elements may have used one too. Put on one zero, their energies agreed within 0.13 meV per atom in nine of ten, but about one magnetic run in fifty ended in another state."}, "notes": ["The moments are spins alone, and a site's is that within a sphere whose radius is about 0.4 of its atom's shortest bond.", "A label such as O3 counts that element's sites, in the structure's order.", "In our tests on oxides, the gap in r²SCAN with a U missed measured ones by 0.5 eV on average, and was about as often too wide as too narrow.", "With a U, an order of the d orbitals can distort a crystal far more than it really does."], "caution": "Some of these results are doubtful; see the notes after them.", "structure": {"cell": {"a": 4.888, "b": 5.025, "c": 5.281, "alpha": 63.41, "beta": 89.2, "gamma": 62.83}, "sites": [["Mn", "2i", 0.1437, 0.2141, 0.4435], ["Cr", "2i", 0.3473, 0.8063, 0.037], ["O", "2i", 0.0512, 0.0017, 0.2532], ["O", "2i", 0.2695, 0.282, 0.7515], ["O", "2i", 0.4193, 0.3362, 0.2302]], "relaxed_in": "r²SCAN+U (U = 1.7 eV on Mn and 1 eV on Cr)", "starting_structure": "a calculated one from the Open Quantum Materials Database"}, "values": {"magnetic_order": "antiferromagnetic", "kind_of_order_is_decided_in_this_method": false, "net_moment_μB_per_formula_unit": 0.0, "site_moments_μB": {"Mn": [3.31, -3.31], "Cr": [2.37, -2.37], "O3": [0.05, -0.05], "O2": [0.06, -0.06]}, "list_of_orders_from_another_structure_or_filling": [{"order": "parallel spins", "energy_meV_per_magnetic_atom": 0}, {"order": "spins opposed in none of the Cr–Mn pairs at 2.79 Å, 1/3 of the Cr–Cr pairs at 2.95 Å, 2/3 of the Cr–Mn pairs at 3.41 Å and 1/3 at 3.79 Å", "energy_meV_per_magnetic_atom": 30}, {"order": "spins opposed in none of the Cr–Mn pairs at 2.79 Å, 1/3 of the Cr–Cr pairs at 2.95 Å, 1/3 of the Cr–Mn pairs at 3.41 Å and 1/3 at 3.79 Å", "energy_meV_per_magnetic_atom": 38}, {"order": "spins opposed in all of the Cr–Mn pairs at 2.79 Å, 2/3 of the Cr–Cr pairs at 2.95 Å, 1/3 of the Cr–Mn pairs at 3.41 Å and 1/3 at 3.79 Å", "energy_meV_per_magnetic_atom": 38}, {"order": "the ground state's order (spins opposed in all of the Cr–Mn pairs at 2.79 Å, all of the Cr–Cr pairs at 2.95 Å, all of the Cr–Mn pairs at 3.41 Å and none at 3.79 Å)", "energy_meV_per_magnetic_atom": 68}, {"order": "Cr opposed to Mn (spins opposed in all of the Cr–Mn pairs at 2.79 Å, none of the Cr–Cr pairs at 2.95 Å, all of the Cr–Mn pairs at 3.41 Å and all at 3.79 Å)", "energy_meV_per_magnetic_atom": 138}]}, "ground_state": {"method": "r²SCAN+U", "program": "dft", "energy_above_hull_meV_per_atom": 41}, "notes_on_the_results": {"notes": ["By their coarse meshes of k-points, the list's energies can be several meV off.", "The runs in the list of orders had another structure, spin state or filling of the orbitals than the ground state, so their energies don't measure the coupling of its spins.", "The crystal's relaxation began in space group R-3 with 10 atoms in the primitive cell, and didn't keep that symmetry.", "The magnetic order is undecided, since the states that were compared may fill their orbitals differently. The values are for the one that ends lowest. Spins are opposed in all of the Cr–Mn pairs at 2.74 Å and in all of the Cr–Cr pairs at 2.85 Å. The spins form alternating (010) layers, 1.6 to 2.3 Å apart.", "This is the lowest state found from 17 collinear starts. The list's distances and energies, per Mn or Cr atom, are from rougher runs with fewer k-points, on the structure to which parallel spins first relaxed. With the two compared states relaxed and with the full k-points, this state lies 32 meV per Mn or Cr atom below parallel spins. The list leaves out further states, from +39 up. In the list, the states at 0, +38, +68 and +138 are metals.", "This order ends lower than in the list, after a relaxation that strains the crystal by up to 6.0% and shifts atoms by up to 0.13 Å.", "This order drops a symmetry axis through the Mn ions, whose partly filled d level can then take a filling of its orbitals that parallel spins may have missed. So its difference from parallel spins may not be a coupling of the spins, and the order is in doubt.", "Parallel spins gain 63 meV per Mn or Cr atom by a distortion that changes the crystal's symmetry, to which an opposed order led, and the comparison allows for that.", "The electrons with a U may settle in several states, and this is the lowest that a search found in this cell. The orbitals with a U have less symmetry than the starting structure, and the atoms were free to follow."]}}